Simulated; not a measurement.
{"formula": "Ba2FeNbO6", "space_group": "Fm-3m", "property": "lattice thermal conductivity", "of": {"temperature_K": 600}, "method": {"name": "the phonons' Boltzmann equation with three-phonon, four-phonon and isotope scattering but none by spins, and wave-like tunnelling between branches, on forces from r²SCAN+U", "program": "The DFT code, phono3py 4.13 and FourPhonon 1.3, with our own scripts for the force constants", "known_error": "In our test of r²SCAN near 300 K on 7 crystals with such strongly damped phonons, it was typically a factor of 1.4 from the measured value, and mostly too low. None of those was a metal or a magnet, or held hydrogen."}, "notes": ["The crystal is taken as perfectly ordered, and any mixing of its elements on one kind of site, as in a solid solution, would usually lower the conductivity, and greatly if their masses differ widely.", "The conductivity is a mean over directions, for the perfect lattice as it is at 0 K, whether or not that survives to this temperature.", "The force constants were fitted to the forces in 26 randomly displaced supercells, with Born charges found by perturbation theory with PBEsol+U, on the crystal as relaxed in that, with a U of 3.5 eV on Fe.", "The strongest bonds set the cubic forces' share, which says little of a loosely held atom.", "The carriers' medians are weighted by the heat that each mode carries, and that of the free path needn't be the product of the other two. These medians follow whichever modes still carry the heat, so more scattering can raise them.", "Branches are counted from the lowest at each wavevector.", "The phonons' mesh has 729 wavevectors, and a listed mode's share of the heat is that of all its equivalent wavevectors together. The modes nearest Γ also stand for the longer waves that the mesh misses, so their shares, and those of the lowest frequencies, depend on the mesh.", "Tunnelling between branches is in the conductivity, and is left out of the shares of the heat and of the medians.", "The heat capacity and the diffusivity too are the vibrations' alone.", "Wavevectors q are in the reciprocal axes of the conventional cell.", "The remaining notes are on the crystal's structure and ground state.", "In our tests on oxides, the gap in r²SCAN with a U missed measured ones by 0.5 eV on average, and was about as often too wide as too narrow.", "r²SCAN+U can choose the wrong magnetic order, or give one to a crystal that really has none."], "caution": "Some of these results are doubtful; see the notes after them.", "values": {"conductivity_W_per_m_K": 3.3, "isotopically_pure_conductivity_W_per_m_K": 3.3, "conductivity_in_100_nm_grains_W_per_m_K": 2.8, "frequency_below_which_heat_is_carried_in_100_nm_grains_cm-1": {"50%": 108, "90%": 320}, "percent_of_heat_by_the_lowest_three_branches_in_100_nm_grains": 49, "lattice_thermal_diffusivity_mm2_per_s": 1.1, "isochoric_heat_capacity_MJ_per_m3_K": 2.93, "heat_carriers": {"median_free_path_nm": 4.9, "median_speed_km_per_s": 3.1, "median_lifetime_ps": 2.3, "percent_of_heat_capacity_that_carries_half_the_heat": 1.6}, "frequency_below_which_heat_is_carried_cm-1": {"50%": 86, "90%": 298}, "percent_of_heat_by_frequency_cm-1": {"0 to 50": 20, "50 to 100": 37, "100 to 150": 6, "150 to 200": 17, "200 to 250": 7, "250 to 300": 5, "300 to 350": 4, "350 to 400": 3, "over 400": 3}, "percent_of_heat_by_branch": {"1": 16, "2": 21, "3": 21, "4": 1, "5": 2, "6": 2, "7 to 30": 38}, "modes_that_carry_the_most_heat": [{"branch": 3, "at": "q = (1/9, 1/9, 1/9)", "equivalent_wavevectors": 8, "frequency_cm-1": 53, "speed_km_per_s": 6.4, "lifetime_ps": 11, "percent_of_heat": 10.9}, {"branch": 1, "at": "q = (2/9, 0, 0)", "equivalent_wavevectors": 6, "frequency_cm-1": 36, "speed_km_per_s": 3.6, "lifetime_ps": 24, "percent_of_heat": 5.5}, {"branch": 2, "at": "q = (2/9, 0, 0)", "equivalent_wavevectors": 6, "frequency_cm-1": 36, "speed_km_per_s": 3.6, "lifetime_ps": 24, "percent_of_heat": 5.5}, {"branch": 2, "at": "q = (2/9, 2/9, 0)", "equivalent_wavevectors": 12, "frequency_cm-1": 50, "speed_km_per_s": 3.4, "lifetime_ps": 11, "percent_of_heat": 3.4}, {"branch": 3, "at": "q = (2/9, 2/9, 0)", "equivalent_wavevectors": 12, "frequency_cm-1": 81, "speed_km_per_s": 5.2, "lifetime_ps": 4.2, "percent_of_heat": 3.2}, {"branch": 3, "at": "q = (1/3, 1/9, 1/9)", "equivalent_wavevectors": 24, "frequency_cm-1": 91, "speed_km_per_s": 4.7, "lifetime_ps": 2.8, "percent_of_heat": 3.0}, {"branch": 2, "at": "q = (1/3, 1/9, 1/9)", "equivalent_wavevectors": 24, "frequency_cm-1": 55, "speed_km_per_s": 3.0, "lifetime_ps": 5.7, "percent_of_heat": 2.7}, {"branch": 2, "at": "q = (1/9, 1/9, 1/9)", "equivalent_wavevectors": 8, "frequency_cm-1": 28, "speed_km_per_s": 3.4, "lifetime_ps": 8.2, "percent_of_heat": 2.3}], "heat_capacity_weighted_anharmonic_linewidth_percent_of_frequency": 5.9, "cubic_forces_at_classical_thermal_displacements_percent_of_harmonic": 21, "four_phonon_percent_of_heat_carrying_phonons_scattering": 15, "tunnelling_percent_of_conductivity": 22}, "structure": {"cell": {"a": 8.12}, "sites": [["Ba", "8c", 0.25, 0.25, 0.25], ["Fe", "4a", 0, 0, 0], ["Nb", "4b", 0.5, 0.5, 0.5], ["O", "24e", 0.2535, 0, 0]], "relaxed_in": "r²SCAN+U (U = 2.5 eV on Fe)", "starting_structure": "a calculated one from the Alexandria database"}, "ground_state": {"method": "r²SCAN+U", "program": "dft", "energy_above_hull_meV_per_atom": 0, "magnetic_order": "antiferromagnetic"}, "notes_on_the_results": {"notes": ["The forces are those of the antiferromagnetic state that was calculated, at 0 K. Its spins then have less symmetry than the crystal, so the fit averages the force constants over their domains, and misses the harmonic forces by 1.3%. Heat that the spins carry is left out, and so is their scattering of phonons. That scattering would lower the lattice's part, above all where the spins are disordered. In our test at 300 K, MnF₂, MnO and MnTe, and NiO and Fe₂O₃ with a U, came out at 0.7 to 1.4 times their measured conductivities, but Cr₂O₃ at 3.4 times.", "The conductivity would be 15% higher without four-phonon scattering, and unchanged in the relaxation-time approximation.", "Our own correction for the longest sound waves, which phono3py's mesh samples poorly, gives 10% of the conductivity.", "The grains' walls are taken to scatter every phonon. The conductivity in grains includes 0.71 W/(m K) of tunnelling, which was calculated again with the walls' scattering added to the modes' widths.", "Tunnelling isn't calculated again for the mean values without four-phonon scattering and with one isotope of each element, but is held at 0.71 W/(m K).", "By the fitted force constants, the lowest optical mode at Γ is 125 cm⁻¹, with 100% of its kinetic energy on Ba; and the lowest mode of the waves that double the cell, at L, is 91 cm⁻¹, moving the atoms mostly across the wavevector, with 82% of its kinetic energy on Ba and 13% on Nb. A mode can be low because its atoms are heavy, so these shares needn't show which atom is held most loosely.", "At 600 K its phonons are strongly damped. Heat then also shifts their frequencies, which is left out, and can change the value by a third or more.", "A separate calculation of its harmonic spectrum, by frozen waves, found no imaginary mode at its own wavevectors."]}, "run_times": {"this_property": ["Drawing of randomly displaced supercells: 2 s on 4 vCPUs (AMD EPYC).", "r²SCAN+U single point, 30 runs (spin-polarised): from 17 s (60 atoms, 6 k-points) to 49 s (100 atoms, 2×2×2 k-mesh) on 16 vCPUs (AMD EPYC), summing to 15 min.", "PBEsol+U single point, 2 runs (20 atoms, spin-polarised): 10 s (32 k-points) and 33 s (196 k-points) on 4 vCPUs.", "PBEsol+U relaxation (20 atoms, 32 k-points, spin-polarised, 5 steps): 19 s on 4 vCPUs (AMD EPYC).", "PBEsol+U single point with band energies, 2 runs (20 atoms, 196 k-points, spin-polarised): 15 s (bands at 46 k-points) and 15 s (bands at 8 k-points) on 16 vCPUs (AMD EPYC).", "PBEsol+U DFPT permittivity and Born charges with their ground state (20 atoms, 64 k-points, further k-points of its own for the field's response, spin-polarised): 59 s on 16 vCPUs (AMD EPYC).", "phono3py and FourPhonon, phonon Boltzmann transport with three-phonon scattering and randomly sampled four-phonon processes, after a fit of force constants to given forces (10 atoms, 729 three-phonon q-points): 46 s on 16 vCPUs (AMD EPYC).", "Together these used 4.8 vCPU-hours."]}}